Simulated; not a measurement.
{"formula": "MgZn2", "space_group": "P6_3/mmc", "property": "vacancy", "of": {"defect": "Zn vacancy", "site": ["Zn", "6h", 0.8307, 0.6614, 0.25], "charge": 0}, "method": {"name": "r²SCAN supercell, relaxed in a fixed cell", "program": "dft", "known_error": "In 25 pure metals the vacancy's energy was 0.3 eV from the measured one on average and up to 1.1 eV off; no alloy or metallic compound was checked, and of magnetic compounds only two oxides, whose O vacancies were 0.3 and 0.9 eV too high."}, "notes": ["It is in a supercell of 48 atoms that repeats every 9.9 Å.", "Its cell was run without spin, so no moment was looked for.", "In the compound the chemical potential of Zn is at most its element's, and wherever it is lower, the vacancy costs less by as much.", "An element's sites are numbered in the order in which the structure lists them."], "structure": {"cell": {"a": 5.131, "c": 8.426}, "sites": [["Mg", "4f", "1/3", "2/3", 0.0625], ["Zn", "2a", 0, 0, 0], ["Zn", "6h", 0.8307, 0.6614, 0.25]], "relaxed_in": "r²SCAN", "starting_structure": "a calculated one from the Materials Project"}, "values": {"formation_energy_with_its_atom_put_in_its_element_eV": 0.66, "the_same_with_no_atom_moved_eV": 0.75, "element_as": "hcp Zn (space group P6_3/mmc)", "change_of_net_moment_muB": null}, "ground_state": {"method": "r²SCAN", "program": "dft", "energy_above_hull_meV_per_atom": 0, "magnetic_order": "none"}, "notes_on_the_results": {"notes": ["Of the sites that DFT relaxed, the cheapest is Zn2. The energy with no atom moved is rough, since it adds the gain by relaxing as found on the relaxation's coarser k-points.", "Relaxing moves the nearest atoms: 6 Zn by 0.08 Å inwards on average; 6 Mg by 0.01 Å inwards.", "The final run's finer k-points raised the vacancy's energy by 0.21 eV, which is included. A learned potential (PET-OMat) gave DFT its first guesses, and found no other low minimum by pushing the atoms around this vacancy. Also relaxed: Zn1, 0.27 eV higher (its largest move is Zn's 0.10 Å). That comparison is only on the relaxation's coarser k-points."]}, "run_times": {"this_property": ["The learned potential PET-OMat, relaxations of a supercell with a vacancy (47 atoms, 2 defect positions): 79 s on 16 vCPUs (Intel Xeon).", "r²SCAN relaxation in a fixed cell, 3 runs (3×3×3 k-mesh, 4 steps): from 18 s to 31 s (both of those: 47 atoms) on 16 vCPUs (AMD EPYC), summing to 69 s.", "r²SCAN single point, 2 runs (12 atoms): 13 s (108 k-points) and 44 s (864 k-points) on 4 vCPUs (AMD EPYC).", "r²SCAN single point, 3 runs (47 atoms): from 12 s (3×3×3 k-mesh) to 88 s (6×6×6 k-mesh) on 16 vCPUs (AMD EPYC), summing to 2.0 min.", "Together these used 75 vCPU-minutes.", "Its runs, timed or not, include those on the perfect crystal, but not any shared ones behind its element's energy."]}}